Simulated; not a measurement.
{"formula": "MgZrPt2Zn2", "space_group": "P-3m1", "property": "plasma frequency and Fermi velocity", "method": {"name": "r²SCAN", "program": "The DFT code and BoltzTraP2 26.3.1", "known_error": "In our tests on 28 metals, its plasma frequencies missed the measured ones by 13% in the median and were mostly too high, most of all in the magnets Fe and FeSn, at 1.7 and 2.6 times the measured."}, "notes": ["BoltzTraP2 interpolated the bands from 1661 irreducible k-points. The sums over the Fermi surface are at 300 K, without spin–orbit coupling. The plasma frequency is Drude's, unscreened. All electrons are taken to have one mean free path λ, which isn't calculated. Correlations that make electrons heavier are left out."], "structure": {"cell": {"a": 4.354, "c": 6.069}, "sites": [["Mg", "1a", 0, 0, 0], ["Zr", "1b", 0, 0, 0.5], ["Pt", "2d", "1/3", "2/3", 0.2511], ["Zn", "2d", "1/3", "2/3", 0.7795]], "relaxed_in": "r²SCAN", "starting_structure": "a calculated one from the Alexandria database"}, "values": {"plasma_frequency_eV": 5.63, "rms_fermi_velocity_1e5_m_per_s": 6.19, "resistivity_times_mean_free_path_1e-16_ohm_m2": 10.4, "lowest_plasma_frequency_eV": 4.83, "highest_plasma_frequency_eV": 5.98, "resistivity_times_mean_free_path_along_best_axis_1e-16_ohm_m2": 9.68, "resistivity_times_mean_free_path_along_worst_axis_1e-16_ohm_m2": 12.1}, "ground_state": {"method": "r²SCAN", "program": "dft", "energy_above_hull_meV_per_atom": 78, "magnetic_order": "none"}, "notes_on_the_results": {"notes": ["The plasma frequency is 5.98 eV in the ab plane and 4.83 along c, with a root mean square of 5.63. On their own k-mesh, these sums have 0.52 states per eV and atom at the Fermi level.", "The resistivity times λ is 9.68 × 10⁻¹⁶ Ω m² in the ab plane and 12.1 along c, with a harmonic mean of 10.4."]}, "run_times": {"this_property": ["r²SCAN single point with band energies, 5 runs (6 atoms, 486 k-points): from 8 s (bands at 98 k-points) to 31 s (bands at 231 k-points) on 4 vCPUs, summing to 1.7 min.", "r²SCAN single point with band energies, 2 runs (6 atoms, 486 k-points): 10 s (bands at 602 k-points) and 27 s (bands at 1,661 k-points) on 16 vCPUs (Intel Xeon).", "BoltzTraP2, band interpolation and Boltzmann transport, 4 runs (6 atoms, 6 bands): from 11 s (98 irreducible k-points) to 25 s (1,661 irreducible k-points) on 4 vCPUs (Intel Xeon), summing to 61 s.", "Together these used 21 vCPU-minutes."]}}